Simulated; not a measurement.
{"formula": "LaF3", "space_group": "P-3c1", "property": "relaxed structure and formation energy", "method": {"name": "r²SCAN", "program": "dft", "known_error": "On oxides and halides in our tests, it missed measured formation enthalpies by 0.07 eV per atom and volumes by 1% on average. Its competing phases and elements may have used one too. Put on one zero, their energies agreed within 0.13 meV per atom in nine of ten, but about one magnetic run in fifty ended in another state."}, "notes": ["A learned potential took the relaxation's first steps, and DFT finished it. No distortion of lower symmetry was looked for, except any that an order of spins or orbitals brings, so the crystal may be unstable against one.", "The hull is built from a list of measured and predicted phases of these elements, in the same method. Most of those were relaxed by a learned potential and then loosely by DFT, which in a few left the potential's cell as it was.", "A label such as F1 counts that element's sites, in the structure's order.", "The formation energy is relative to double hcp La and F₂ molecules.", "The gap of a halide in r²SCAN is typically 25 to 35% too narrow, by our tests."], "structure": {"cell": {"a": 7.184, "c": 7.35}, "sites": [["La", "6f", 0.3419, 0, 0.25], ["F", "2a", 0, 0, 0.25], ["F", "4d", "1/3", "2/3", 0.1828], ["F", "12g", 0.0562, 0.3678, 0.9187]], "relaxed_in": "r²SCAN", "before_relaxation": {"source": "a measured one from the Crystallography Open Database", "space_group": "P-3c1", "cell": {"a": 7.185, "c": 7.351}, "sites": [["La", "6f", 0.3402, 0, 0.25], ["F", "2a", 0, 0, 0.25], ["F", "4d", "1/3", "2/3", 0.1859], ["F", "12g", 0.0536, 0.3659, 0.9187]]}}, "values": {"formation_energy_eV_per_atom": -4.508, "energy_above_hull_meV_per_atom": 0, "cohesive_energy_eV_per_atom": 6.15, "band_gap_eV": 7.06, "gap_is_direct": true, "least_direct_gap_eV": 7.06, "density_g_per_cm3": 5.94, "volume_Å3_per_atom": 13.69, "magnetic_order": "none", "dimensions_of_bonding": 3, "is_polar": false, "nearest_neighbours_Å": {"La–F": 2.42}, "neighbours": {"La": "9 F at 2.42 to 2.63 Å [2 more F at 3.02 Å]", "F1": "3 La at 2.46 Å", "F2": "3 La at 2.42 Å", "F3": "3 La (1 at 2.46, 1 at 2.48 and 1 at 2.63 Å)"}, "lowest_mixture_of_other_formulas": [{"formula": "La4F15", "space_group": "R-3c", "share_of_atoms": 0.679, "formation_energy_eV_per_atom": -3.565, "structure_is_by_analogy": true}, {"formula": "LaF2", "space_group": "Fm-3m", "share_of_atoms": 0.321, "formation_energy_eV_per_atom": -3.783, "structure_is_from": "the Materials Project"}], "energy_above_that_mixture_meV_per_atom": -872}, "measured": ["Measured at an unlisted temperature: a = 7.185 Å and c = 7.351 Å (Acta Crystallographica, Section B 41, 91, 1985; COD 9017319). The relaxed volume is the same. In the measured cell, the relaxed fractional coordinates put every atom within 0.03 Å of its measured place.", "The measured enthalpy of formation is −4.404 eV per atom, at 298.15 K, by fluorine combustion calorimetry, taken here to be of the form with space group P-3c1 (quoted by Leonidov and O'Hare, Pure and Applied Chemistry, 1992).", "The measured band gap is 11.2 eV, at an unstated temperature, taken here to be of the form with space group P-3c1 (quoted by Chornodolskyy et al., Materials, 2022).", "The measured optical gap is about 10.1 eV, at room temperature, from a Tauc plot of absorption, taken here to be of the form with space group P-3c1 (Cadatal-Raduban et al., “Investigation of LaF₃ as a vacuum ultraviolet emitter for scintillator and laser applications”).", "The measured standard entropy is 26.75 J/(K·mol of atoms) (quoted by Pan and Zhu, arXiv:2405.03515, 2024).", "The measured quadrupole coupling of its La atoms is 15.9 MHz, for ¹³⁹La, by nuclear magnetic resonance, on a powder (quoted by Sadoc et al., arXiv:1105.1645, 2011).", "The measured asymmetry of the field gradient of its La atoms is 0.82, by nuclear magnetic resonance, on a powder (quoted by Sadoc et al., arXiv:1105.1645, 2011).", "The measured lowest 4f–5d absorption of dilute Ce³⁺ in this crystal is 4.98 eV (assessed by Dorenbos, Journal of Materials Chemistry C, 2023).", "The measured Stokes shift of dilute Ce³⁺ in this crystal is 0.64 eV (assessed by Dorenbos, Journal of Materials Chemistry C, 2023).", "The measured higher 5d–4f emission band of dilute Ce³⁺ in this crystal is 4.34 eV, from the absorption and Stokes shift (assessed by Dorenbos, Journal of Materials Chemistry C, 2023).", "A measured enthalpy of formation is usually for about 298 K, and from the elements in their standard states. It includes zero-point motion and the heat that the compound and its elements take up from 0 K, which a calculated formation energy leaves out.", "A measured gap includes the effects of vibrations and of spin–orbit coupling, which usually narrow it, and an optical one is lower again by the exciton's binding. Where the gap is indirect, a value that isn't said to be direct or indirect may be the lowest direct gap.", "Measured: band gap 9.7 eV.", "Measured: cohesive energy 6.13 eV per atom (heats of formation).", "Measured: density 5.936 g/cm³.", "Measured: density 5.962 g/cm³ (single crystal, 208 K).", "Measured: formation enthalpy -1700 kJ/mol.", "Measured: formation enthalpy -1699.5 kJ/mol (298 K).", "Measured: formation enthalpy -1700 kJ/mol (298.15 K, fluorine bomb calorimetry).", "Measured: volume 13.69 Å³/atom (diffraction).", "Measured: volume 13.74 Å³/atom (diffraction)."], "notes_on_the_results": {"notes": ["Through its 9 F, La shares edges with 6 La, and corners with 6 La.", "Another structure of this formula, one from the Materials Project in space group P6_3cm, is level with the crystal, and has nearly the same volume.", "The relaxed crystal is itself among the listed phases, one from the Materials Project, and the Materials Project or the COD lists a sample in its space group.", "No moments survive from a start with parallel spins.", "The band gap is direct, at Γ."]}, "run_times": {"relaxation_and_ground_state": ["The learned potential PET-MAD, first guess at the structure, which DFT may not use (24 atoms): 15 s on 4 vCPUs (AMD EPYC).", "r²SCAN single point, 2 runs (24 atoms): 13 s (135 k-points) and 15 s (36 k-points, spin-polarised) on 4 vCPUs.", "r²SCAN relaxation (24 atoms, 36 k-points, 5 steps): 15 s on 4 vCPUs (Intel Xeon 6975P-C).", "r²SCAN single point with band energies (24 atoms, 36 k-points, bands at 39 k-points): 5 s on 16 vCPUs (AMD EPYC).", "r²SCAN single point with band energies (24 atoms, 36 k-points, bands at 3 k-points): 30 s on 4 vCPUs (AMD EPYC 7R43).", "Together these used 7.2 vCPU-minutes."]}}